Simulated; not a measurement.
{"title": "Selective deposition: Ru(acac)₃ [tris(acetylacetonato)ruthenium] on a layer of the inhibitor SiMe₂(NMe₂)₂ [bis(dimethylamino)dimethylsilane] on methylated amorphous SiO₂ (a model of SiOCH), with 2.8 Si–CH₃ and 1.4 OH per nm²", "layer": {"each_molecule_binds_by": "SiMe₂(NMe₂)₂ + H* → SiC₄H₁₂N* + C₂H₇N", "molecules_in_the_full_cell": 1, "molecules_per_nm2": 0.7, "note": "The layer is taken as given here, whether or not it would form and last at a process's temperature."}, "notation": "A star marks what is bound to the surface, and an inhibitor's group is written as its formula in square brackets.", "series": [{"series": "Selective deposition: Ru(acac)₃ [tris(acetylacetonato)ruthenium] on a layer of SiMe₂(NMe₂)₂ [bis(dimethylamino)dimethylsilane] on each surface", "what_changes": "the surface"}, {"series": "Selective deposition: each precursor on a layer of SiMe₂(NMe₂)₂ [bis(dimethylamino)dimethylsilane] on methylated amorphous SiO₂ (a model of SiOCH), with 2.8 Si–CH₃ and 1.4 OH per nm²", "what_changes": "the precursor"}, {"series": "Selective deposition: Ru(acac)₃ [tris(acetylacetonato)ruthenium] on a layer of each inhibitor on methylated amorphous SiO₂ (a model of SiOCH), with 2.8 Si–CH₃ and 1.4 OH per nm²", "what_changes": "the inhibitor"}], "method": {"slab": "The slab was cut from a glass that the learned potential PET-MAD-S 1.6 quenched from the melt, and that r²SCAN+rVV10 relaxed to zero stress. Its lower part is held, and the cut bonds there are capped with H or OH. That potential chose which silanols to condense, and CH₃ then took the place of four of the six OH that were left. One OH lies in the open, and the other is sheltered, on a Si that also bears a CH₃. r²SCAN+rVV10 relaxed that, and found none of a learned potential's annealed forms lower. Learned potentials proposed the layer's packing. For this record DFT relaxed all but the 34 held atoms of the slab's 126 (Si₃₀C₈H₃₁NO₅₆), in a periodic cell of 12.05 by 12.04 Å at 91° (1.45 nm²) that is 30 Å high.", "dft": "Plane-wave PAW DFT, with a cutoff of 540 eV (around which the plane waves fade out), the Γ point alone, Gaussian smearing of 0.01 eV and a dipole correction. Each gas is one molecule in a box, at the same cutoff. Structures were converged on r²SCAN+rVV10's own forces, to 0.05 eV/Å, or at worst 0.1, unless a doubt says otherwise, by our optimiser, in which a learned potential only chooses the next point. Each energy is then a single point with a search for lower electronic states, magnetic ones included. The values in HSE06-D3(BJ), optB88-vdW and rev-vdW-DF2 are such single points on r²SCAN+rVV10's structures, and not those methods' own minima or saddles.", "search": "The structures were proposed by the potential PET-MAD (PET-MAD-S 1.6, learned from r²SCAN without spin), with D3(BJ) added. For binding, the whole precursor was dropped on the layer from up to 32 starts, and the lowest were briefly annealed with the layer. A reaction's own start counts as bound too, unless the potential's way in to it has a hump that would hinder it. A lower start behind such a hump is noted, or listed as a reaction if it binds by over 1.8 eV. Each search's energies count from the lowest, in DFT, of a few forms of the layer alone, among them any lower one that it had itself made. These reactions were searched, unless a note says otherwise: up to three sorts with the face itself, at the roomiest places that the layer leaves, and the likeliest of a few sorts of attack on the inhibitor. For each, the precursor was lowered into the layer from up to 32 starts, held with its bonds half made, and annealed. The lowest structures were climbed to saddles, or scanned along those bonds. Where the top was low, the precursor was also drawn back out by stages, to look for a higher point on its way in. DFT then converged the best path's top and its products, but didn't follow the path between them. A saddle has a negative curvature in DFT along the reacting bonds, and may have soft unstable motions besides. Where none was reached, the top is a structure that springs held, without the springs' energy, which can lie above or below the true saddle. Where the way in has a top too, the values are for the one whose free energy at 500 K is estimated to be higher, and each rate takes whichever is higher by its own method and temperature. A second learned potential also annealed some of the best structures, and its structure is used where DFT found that clearly lower. A lower pose or path, or another reaction altogether, may exist.", "states": "All of these are r²SCAN+rVV10's, unless a key names another method. An atom's number is its place in the cell, and a bonded neighbour is any atom within about 1.3 times the sum of the covalent radii, which at a saddle can be a mere contact. Energies count from the surface before the step, with any arriving gas far away. Atoms' moments are Hirshfeld's. A slab's gap and edges are those of the whole thin slab at its k-points, surface states and underside included, so they aren't the material's own. The dipole is the whole cell's, and is positive where its positive end is on top. The room above a site is the mean distance to the inhibitors' nearest heavy atom from points 1.5, 3 and 4.5 Å above it, each counted up to 6 Å. Positions are those of the precursor and the atoms that hold it, with the vacuum along +z.", "rates": "Rates are by transition-state theory, from each named method's energies on r²SCAN+rVV10's structures, with a value for each temperature. The spread is the range of the methods' logarithms. rev-vdW-DF2 and optB88-vdW are close kin, so their agreement shows little. Gases are ideal, with their translation, rigid rotation, symmetry number and spin. Estimated vibrations come from a rule of ours, which turns a gas's rigid motions into soft vibrations and is fitted to calculated ones, so their prefactors are only typical ones. On 919 calculated states, most of them outside that fit, it misses the free energy's thermal part by 12% on average (about 13-fold in a rate at 280 °C), and by far more with bulky ligands, so it's shifted to match a like calculated state where there is one. For a bulky precursor that is bonded or reacting on an insulator's layer, that shift instead comes from fits of ours to how tightly its structure is held, made on about 4,000 calculated states. With each face left out in turn, they miss those states' thermal part by 5% on average (about threefold in a rate at 250 °C). They're less sure in the most crowded states, and at a top that is no saddle. Every site is taken to cover 0.2 nm², to match the calculated one, to ignore its neighbours and to trap each molecule that strikes it while it's empty. Desorption follows from that by detailed balance. “At once” marks a constant over kT/h, about 10¹³ s⁻¹, where this theory fails and no spread is given. A reaction's rate is how fast an unreacted site is converted for good, if that were its only reaction. A product can fall back until its by-product leaves, or until a further step uses it up, which is assumed to take a second. Only the time that a site spends unreacted is counted, so a rate can exceed that step's. The rate includes the wait for a molecule, so it can't exceed the collisions, and methods that all reach that limit may still differ on the barrier. Tunnelling, other conformers and a weakly bound molecule's free gliding are left out, so the spread isn't the whole error. These are single steps on an ideal face, and not rates of growth."}, "known_errors": ["This method's transition states missed our check against measurements: r²SCAN+rVV10 put 18 of 19, mostly of small molecules on silicon and metals, lower against the gas than experiments do, and was off by 0.38 eV on average (76% of their mean size, or 3.7 decades in a rate at 250 °C), and rev-vdW-DF2 by 0.30 eV (59%). A second check judged r²SCAN+rVV10's mean errors by pass marks that we fixed beforehand. Its measurements are mostly of small molecules, and its desorptions mostly of weakly bound ones, near 200 K. The 55 free-energy barriers to desorption from metals were 22% off, mostly too high, which passes, but is no better than guessing one value for all (rev-vdW-DF2 was 30% off, mostly too low, and misses). Without Au and Ag r²SCAN+rVV10's error is 32%, which would miss. The 31 on bare oxides and graphite were 18% off, which passes (rev-vdW-DF2 was 29% off, and misses). The 20 prefactors of desorption were 1.5 decades off, mostly too high, which only just passes, but is no better than guessing one value for all. The 16 free-energy barriers to a first reaction on metals were 26% off, mostly too low, which misses (rev-vdW-DF2 was 26% off, mostly too low, and misses). The 14 free-energy barriers to a layer's decomposition on metals were 51% off, mostly too high, which misses, and is no better than guessing one value for all (rev-vdW-DF2 was 50% off, and misses). The worst was four times too high, in a perfect layer that left its fragments no free site, and 3 more layers gave no value. The 10 chances that a precursor reacts at a collision were 4.2 decades off, too high in 8, which misses, and is no better than guessing one value for all (rev-vdW-DF2 was 4.0 decades off, too high in 8, and misses). About half of those references are our estimates from the dose that saturates a face, whereas the calculation is for its best site. The 12 chances that H₂ or CH₄ reacts at a collision with a metal were 1.6 decades off, too high in 12, which passes (rev-vdW-DF2 was 1.0 decades off, too high in 10, and passes). The 43 full layers' densities were 27% off, which misses. On metals the outcome was right for 42 of 43 molecules that react on heating, and 18 of 27 that leave whole, which misses. Another 5 of its slowest cases hadn't ended. No rate was checked for a precursor of Mo, Ru or Hf, on a native oxide, or for any precursor on a layer.", "The layer is one packing in a small periodic cell, on an ideal slab, and a missing molecule repeats in every cell. A real layer has a range of gaps, and boundaries and dirt, and can spread aside to make room. A co-reactant can also change it, as by hydrolysing a silane's remaining ligands. So these numbers don't say whether a real film grows. No barrier in a layer has been checked against a measurement.", "Forty cases on layers were searched again, from another seed and with twice the effort. In r²SCAN+rVV10, 76 bound states moved by 0.06 eV on average (5% of the binding), and three were lower by 0.2 to 0.9 eV. 126 reactions' tops moved by 0.15 eV (13% of their mean distance from the gas's level): 12 were lower by 0.2 to 1.3 eV, and 14 higher by 0.2 to 1.0. So the fastest rate at 250 °C moved over a hundredfold on 17 of 75 faces. Both searches share their potentials and their rules for sites, and can miss the same path.", "Outside the rates, energies are electronic ones, extrapolated to no smearing, with no zero-point, thermal or entropy terms and no spin–orbit coupling. They hold for this slab and coverage, and the slab's size wasn't varied for this case.", "These are calculated steps on ideal slabs, and no forecast of whether or where a film grows, even where the methods agree. A rule that we built on such steps called 22 of 50 published cases of selective deposition rightly (44%), where always saying “no selectivity” gets 25.", "The SiOCH slab may not be in its lowest form. "], "doubts": ["This is one patch of 1.5 nm² of one glass, whose sites differ from each other and from other patches'. It has strained small rings, and hollows about 5 Å deep. Its methyls are all on top, where a real low-k film also has them inside, and often pores."], "on_the_full_layer": {"doubts": ["Some of these results are doubtful; see the notes after them."], "the_layer_alone": {"room_above_the_roomiest_site_Å": 6.0, "gap_eV": {"r²SCAN+rVV10": 3.83, "HSE06-D3(BJ)": 4.71}, "band_edges_from_the_vacuum_eV": {"r²SCAN+rVV10": {"highest_filled": -5.03, "lowest_empty": -1.2}, "HSE06-D3(BJ)": {"highest_filled": -5.71, "lowest_empty": -1.0}}, "dipole_e_Å": 0.03}, "binding": {"doubts": ["Some of these results are doubtful; see the notes after them."], "value": {"quantity": "adsorption energy of the whole precursor, which is negative where it binds", "eV": {"r²SCAN+rVV10": -1.05, "HSE06-D3(BJ)": -1.17, "optB88-vdW": -1.43, "rev-vdW-DF2": -0.95}, "agreement": "The slab's 4 methods with dispersion agree on the sign, and span 0.48 eV, or 46% of r²SCAN+rVV10's value."}, "held_by": "no bond or hydrogen bond, going by distances", "shortest_distances_Å": {"its O to the face's H": 2.37}, "height_of_its_Ru_above_the_undisturbed_layer's_highest_heavy_atom_Å": 0.8, "bader_charge_of_the_bound_molecule_e": 0.0, "notes_on_the_results": {"doubts": ["The bound precursor comes within 3.0 Å of its periodic image, so its energy includes that contact."]}}, "reactions": [{"sort": "exchange of its acac with the face's O–H", "equation": "O–H* + Ru(acac)₃ → O–Ru(acac)₂* + Hacac"}, {"sort": "an attack across the Si–O bond that anchors the inhibitor", "equation": "O–[C₄H₁₂NSi]* + Ru(acac)₃ → O–Ru(acac)₂* + [C₄H₁₂NSi]acac", "outcome": "DFT converged a saddle, which in the learned potential leads from the whole precursor to the products.", "doubts": ["Its way in between the inhibitors wasn't followed all the way from the gas, and may have a higher point."], "values": [{"quantity": "energy of the saddle, from the layer and the gas apart", "eV": {"r²SCAN+rVV10": 2.49, "HSE06-D3(BJ)": 2.66, "optB88-vdW": 2.21, "rev-vdW-DF2": 2.72}, "agreement": "The slab's 4 methods with dispersion agree on the sign, and span 0.51 eV, or 20% of r²SCAN+rVV10's value."}, {"quantity": "barrier, from the bound precursor to the saddle", "eV": {"r²SCAN+rVV10": 3.54, "HSE06-D3(BJ)": 3.83, "optB88-vdW": 3.64, "rev-vdW-DF2": 3.67}, "agreement": "The slab's 4 methods with dispersion span 0.29 eV, or 8% of r²SCAN+rVV10's value."}, {"quantity": "reaction energy with all the products on the surface, from the layer and the gas apart", "eV": {"r²SCAN+rVV10": 0.1, "HSE06-D3(BJ)": 0.06, "optB88-vdW": -0.35, "rev-vdW-DF2": 0.19}, "agreement": "The slab's 4 methods with dispersion disagree on the sign, and span 0.54 eV, or 540% of r²SCAN+rVV10's value."}, {"quantity": "reaction energy with its last product in the gas, from the layer and the gas apart", "eV": {"r²SCAN+rVV10": 1.81, "HSE06-D3(BJ)": 1.75, "optB88-vdW": 1.69, "rev-vdW-DF2": 1.82}, "agreement": "The slab's 4 methods with dispersion agree on the sign, and span 0.13 eV, or 7% of r²SCAN+rVV10's value."}], "notes": ["HSE06-D3(BJ)'s values are less sure, since the program warned of the reaction's top and the surface without what leaves (dispersion reference change)."], "states": [{"state": "the reaction's top", "energy_eV": 2.49, "lengths_Å": {"Si109–O130": 1.82, "Ru127–O106": 2.77, "Si109–O106": 1.91, "Ru127–O130": 2.95, "Ru127–O134": 2.02}, "height_of_its_Ru_above_the_undisturbed_layer's_highest_heavy_atom_Å": 0.0, "bonded_neighbours_Å": {"O106": "Si71 1.61, Si109 1.91", "Si109": "N119 1.75, O130 1.82, O106 1.91, C110 1.89, C114 1.95", "Ru127": "O148 1.95, O162 1.96, O144 2.00, O158 2.02, O134 2.02", "O130": "C129 1.28, Si109 1.82"}, "bader_charges_e": {"O106": -1.61, "Si109": 3.13, "Ru127": 1.68, "O130": -1.36}, "moments_muB": {"cell": 1.0, "Ru127": 0.79}, "gap_eV": {"r²SCAN+rVV10": 0.42, "HSE06-D3(BJ)": 1.59}, "dipole_e_Å": 0.97}, {"state": "the products on the surface", "energy_eV": 0.1, "lengths_Å": {"Si109–O130": 1.7, "Ru127–O106": 1.99, "Si109–O106": 5.71, "Ru127–O130": 4.62, "Ru127–O134": 2.08}, "height_of_its_Ru_above_the_undisturbed_layer's_highest_heavy_atom_Å": -0.6, "bonded_neighbours_Å": {"O106": "Si71 1.58, Ru127 1.99", "Si109": "O130 1.70, N119 1.71, C110 1.84, C114 1.86", "Ru127": "O162 1.98, O106 1.99, O158 2.00, O148 2.00, O144 2.03, O134 2.08", "O130": "C129 1.31, Si109 1.70"}, "bader_charges_e": {"O106": -1.44, "Si109": 3.1, "Ru127": 1.73, "O130": -1.42}, "moments_muB": {"cell": 1.0, "Ru127": 0.79}, "gap_eV": {"r²SCAN+rVV10": 1.0, "HSE06-D3(BJ)": 2.5}, "dipole_e_Å": 0.77}, {"state": "the surface without what leaves", "energy_eV": 1.81, "lengths_Å": {"Ru127–O106": 1.98}, "height_of_its_Ru_above_the_undisturbed_layer's_highest_heavy_atom_Å": -1.5, "bonded_neighbours_Å": {"O106": "Si71 1.57, Ru127 1.98", "Ru127": "O162 1.95, O158 1.98, O106 1.98, O148 2.00, O144 2.01"}, "bader_charges_e": {"O106": -1.45, "Ru127": 1.64}, "moments_muB": {"cell": 1.0, "Ru127": 0.77}, "gap_eV": {"r²SCAN+rVV10": 1.15, "HSE06-D3(BJ)": 2.65}, "dipole_e_Å": 0.47}]}], "rates": {"celsius": [150, 250, 350], "gas_pressure_Pa": 10, "log10_collisions_with_a_site_per_second": [4.1, 4.1, 4.0], "the_whole_molecule": {"vibrations": "estimated", "entropy_of_adsorption_J_per_mol_K_at_250_C_and_1_bar": -219, "desorption": {"log10_prefactor_per_second_at_250_C": 19.3, "arrhenius_activation_energy_eV_at_250_C": {"r²SCAN+rVV10": 0.93, "rev-vdW-DF2": 0.84, "optB88-vdW": 1.32, "HSE06-D3(BJ)": 1.05}, "log10_rate_constant_per_second": {"r²SCAN+rVV10": [8.1, 10.3, 11.7], "rev-vdW-DF2": [9.3, 11.2, 12.5], "optB88-vdW": [3.6, 6.6, 8.6], "HSE06-D3(BJ)": [6.7, 9.1, 10.7], "spread": [5.7, 4.6, 3.9]}}, "log10_share_of_sites_taken_if_it_did_not_react": {"r²SCAN+rVV10": [-4.0, -6.2, -7.7], "rev-vdW-DF2": [-5.2, -7.2, -8.5], "optB88-vdW": [-0.1, -2.5, -4.6], "HSE06-D3(BJ)": [-2.6, -5.1, -6.7], "spread": [5.1, 4.7, 3.9]}}, "reactions": [{"equation": "O–H* + Ru(acac)₃ → O–Ru(acac)₂* + Hacac"}, {"equation": "O–[C₄H₁₂NSi]* + Ru(acac)₃ → O–Ru(acac)₂* + [C₄H₁₂NSi]acac, where the inhibitor's group is in square brackets", "vibrations": "estimated", "over_its_transition_state_from_the_bound_molecule": {"log10_prefactor_per_second_at_250_C": 10.5, "log10_rate_constant_per_second": {"r²SCAN+rVV10": [-31.4, -23.4, -17.9], "rev-vdW-DF2": [-32.9, -24.7, -19.0], "optB88-vdW": [-32.6, -24.4, -18.8], "HSE06-D3(BJ)": [-34.8, -26.2, -20.3], "spread": [3.4, 2.8, 2.4]}}, "log10_rate_per_site_per_second_if_it_were_the_only_reaction": {"r²SCAN+rVV10": [-35.4, -29.6, -25.6], "rev-vdW-DF2": [-38.1, -31.8, -27.5], "optB88-vdW": [-32.7, -26.9, -23.3], "HSE06-D3(BJ)": [-37.4, -31.2, -27.0], "spread": [5.4, 4.9, 4.2]}}]}, "notes_on_the_results": {"doubts": ["D3's coefficients for Ru switch near these structures, by a step of about 0.12 eV for each such atom, so HSE06-D3(BJ)'s values are less sure."]}}, "run_times": ["annealing of the layer with the learned potential PET-MAD and D3(BJ) (126 atoms): 526 s on 16 vCPUs (AMD EPYC).", "search for the precursor's poses on the layer with the learned potential PET-MAD and D3(BJ) (169 atoms): 1,212 s on 16 vCPUs (AMD EPYC).", "search for the precursor's reaction in the layer with the learned potential PET-MAD and D3(BJ), 2 runs (169 atoms): 5,572 to 6,135 s each on 16 vCPUs (AMD EPYC).", "r²SCAN+rVV10 relaxation of a molecule in the DFT code, with the learned potential PET-MAD choosing the steps, 2 runs (32 to 43 atoms): 82 to 376 s each on 16 vCPUs (AMD EPYC, Intel Xeon).", "r²SCAN+rVV10 single point of a molecule in the DFT code, with a search for lower electronic states, 2 runs (32 to 43 atoms): 58 to 114 s each on 16 vCPUs (AMD EPYC, Intel Xeon).", "r²SCAN+rVV10 relaxation, with the learned potential PET-MAD choosing the steps, 10 runs (126 to 169 atoms): 32 to 1,251 s each on 16 vCPUs (AMD EPYC, Intel Xeon).", "anneals by molecular dynamics, and relaxations with a learned potential, and not DFT, 3 runs (169 atoms): 93 to 183 s each on one shared H100.", "r²SCAN+rVV10 single point, with a search for lower electronic states, 8 runs (126 to 169 atoms): 75 to 561 s each on 16 vCPUs (AMD EPYC, Intel Xeon).", "r²SCAN+rVV10 search for a saddle in the DFT code, with the learned potential PET-MAD choosing the steps, 4 runs (169 atoms): 385 to 789 s each on 16 vCPUs (Intel Xeon).", "r²SCAN+rVV10 relaxation of a molecule in the DFT code, with the learned potential PET-MAD choosing the steps (15 atoms): 41 s on 8 vCPUs (AMD EPYC).", "r²SCAN+rVV10 single point of a molecule in the DFT code, with a search for lower electronic states (15 atoms): 29 s on 8 vCPUs (AMD EPYC).", "search for a free molecule's chelates with the learned potential PET-MAD and D3(BJ), 2 runs (32 atoms): 128 s each on 8 vCPUs (AMD EPYC).", "rev-vdW-DF2 single point, with a search for lower electronic states (126 atoms): 98 s on 16 vCPUs (AMD EPYC).", "optB88-vdW single point, with a search for lower electronic states (126 atoms): 63 s on 16 vCPUs (AMD EPYC).", "HSE06-D3(BJ) single point, with a search for lower electronic states (126 atoms): 15 s on one H200.", "rev-vdW-DF2 single point of a molecule in the DFT code, with a search for lower electronic states, 2 runs (32 to 43 atoms): 42 to 78 s each on 16 vCPUs (AMD EPYC, Intel Xeon).", "optB88-vdW single point of a molecule in the DFT code, with a search for lower electronic states, 2 runs (32 to 43 atoms): 27 to 86 s each on 16 vCPUs (AMD EPYC).", "HSE06-D3(BJ) single point of a molecule in the DFT code, with a search for lower electronic states (43 atoms): 18 s on one H200.", "rev-vdW-DF2 single point of a molecule in the DFT code, with a search for lower electronic states (15 atoms): 19 s on 8 vCPUs (AMD EPYC).", "optB88-vdW single point of a molecule in the DFT code, with a search for lower electronic states (15 atoms): 19 s on 8 vCPUs (AMD EPYC).", "HSE06-D3(BJ) single point of a molecule in the DFT code, with a search for lower electronic states (15 atoms): 25 s on 8 vCPUs (AMD EPYC).", "HSE06-D3(BJ) single point of a molecule in the DFT code, with a search for lower electronic states (32 atoms): 73 s on 16 vCPUs (Intel Xeon).", "rev-vdW-DF2 single points on 7 structures in the DFT code, with a search for lower electronic states (169 atoms): 1,235 s on 16 vCPUs (Intel Xeon).", "optB88-vdW single points on 7 structures in the DFT code, with a search for lower electronic states (169 atoms): 844 s on 16 vCPUs (AMD EPYC).", "HSE06-D3(BJ) single points on 7 structures in the DFT code, with a search for lower electronic states (169 atoms): 3,461 s on 16 vCPUs (AMD EPYC)."]}